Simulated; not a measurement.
{"formula": "SnSbO4", "space_group": "Cmmm", "property": "infrared spectrum", "method": {"name": "r²SCAN, from the harmonic vibrations at Γ and the Born charges", "program": "dft", "known_error": "In our tests of r²SCAN on 200 measured infrared and Raman lines of 41 crystals, half of the frequencies were within 1.6% and nine in ten within 7%, soft ones worst, but no intensity was compared with a measurement."}, "notes": ["By symmetry, the optical modes are 5Ag + 3B1g + 3B2g + 4B3g, seen in Raman spectra alone; 6B1u + 5B2u + 6B3u, seen in infrared spectra alone; and Au, seen in neither.", "Only a few kinds of bond are examined in naming a mode's motion, so it may also stretch others.", "The lines are at their harmonic, transverse frequencies. Stability away from Γ wasn't calculated. Intensities are areas, averaged over directions and for a mole of the formula as it's written. A relative one has the largest as 100, and is null where symmetry forbids the line. Brackets give the direction of the field that is absorbed. Only the main shares of the kinetic energy are given.", "The values leave out spin–orbit coupling."], "caution": "Some of these results are doubtful; see the notes after them.", "structure": {"cell": {"a": 6.772, "b": 6.862, "c": 6.591}, "sites": [["Sn", "4k", 0, 0, 0.2468], ["Sb", "2b", 0.5, 0, 0], ["Sb", "2c", 0.5, 0, 0.5], ["O", "4i", 0, 0.2002, 0], ["O", "4j", 0, 0.1817, 0.5], ["O", "8o", 0.3045, 0, 0.2235]], "relaxed_in": "r²SCAN", "starting_structure": "a calculated one from the Alexandria database"}, "values": {"infrared_active_lines": 17, "strongest_line_cm-1": 246, "its_intensity_km_per_mol": 913, "total_intensity_km_per_mol": 6039, "highest_polar_longitudinal_frequency_cm-1": 710, "lines": [{"frequency_cm-1": 96, "symmetry": "B3u (∥ a)", "relative_intensity": 2, "raman_active": false, "kinetic_energy": "Sb 85%"}, {"frequency_cm-1": 114, "symmetry": "B1u (∥ c)", "relative_intensity": 19, "raman_active": false, "kinetic_energy": "Sb 62%, Sn 32%"}, {"frequency_cm-1": 114, "symmetry": "B1g", "relative_intensity": null, "raman_active": true, "kinetic_energy": "O 100%"}, {"frequency_cm-1": 126, "symmetry": "B3g", "relative_intensity": null, "raman_active": true, "kinetic_energy": "Sn 96%"}, {"frequency_cm-1": 128, "symmetry": "B2u (∥ b)", "relative_intensity": 24, "raman_active": false, "kinetic_energy": "Sb 74%, O 18%", "motion": "stretches Sb–O"}, {"frequency_cm-1": 165, "symmetry": "B2u (∥ b)", "relative_intensity": 0, "raman_active": false, "kinetic_energy": "O 64%, Sb 24%"}, {"frequency_cm-1": 186, "symmetry": "B2g", "relative_intensity": null, "raman_active": true, "kinetic_energy": "Sn 95%"}, {"frequency_cm-1": 194, "symmetry": "B1u (∥ c)", "relative_intensity": 81, "raman_active": false, "kinetic_energy": "O 49%, Sb 34%, Sn 17%", "motion": "stretches Sb–O"}, {"frequency_cm-1": 215, "symmetry": "B3u (∥ a)", "relative_intensity": 2, "raman_active": false, "kinetic_energy": "O 74%, Sb 25%"}, {"frequency_cm-1": 227, "symmetry": "B1g", "relative_intensity": null, "raman_active": true, "kinetic_energy": "O 100%"}, {"frequency_cm-1": 237, "symmetry": "B3g", "relative_intensity": null, "raman_active": true, "kinetic_energy": "O 100%"}, {"frequency_cm-1": 246, "symmetry": "B2u (∥ b)", "relative_intensity": 100, "raman_active": false, "kinetic_energy": "Sb 51%, O 47%"}, {"frequency_cm-1": 258, "symmetry": "Au", "relative_intensity": null, "raman_active": false, "kinetic_energy": "O 100%"}, {"frequency_cm-1": 267, "symmetry": "B3u (∥ a)", "relative_intensity": 65, "raman_active": false, "kinetic_energy": "O 82%, Sn 17%"}, {"frequency_cm-1": 275, "symmetry": "Ag", "relative_intensity": null, "raman_active": true, "kinetic_energy": "Sn 96%"}, {"frequency_cm-1": 281, "symmetry": "B3u (∥ a)", "relative_intensity": 2, "raman_active": false, "kinetic_energy": "Sb 39%, Sn 38%, O 23%"}, {"frequency_cm-1": 310, "symmetry": "B2u (∥ b)", "relative_intensity": 73, "raman_active": false, "kinetic_energy": "O 54%, Sn 36%", "motion": "stretches Sn–O and Sb–O"}, {"frequency_cm-1": 336, "symmetry": "B1u (∥ c)", "relative_intensity": 55, "raman_active": false, "kinetic_energy": "Sb 55%, O 45%"}, {"frequency_cm-1": 370, "symmetry": "B1g", "relative_intensity": null, "raman_active": true, "kinetic_energy": "O 100%"}, {"frequency_cm-1": 396, "symmetry": "B3g", "relative_intensity": null, "raman_active": true, "kinetic_energy": "O 99%", "motion": "stretches Sn–O"}, {"frequency_cm-1": 412, "symmetry": "B3u (∥ a)", "relative_intensity": 16, "raman_active": false, "kinetic_energy": "O 97%", "motion": "stretches Sb–O"}, {"frequency_cm-1": 437, "symmetry": "B2g", "relative_intensity": null, "raman_active": true, "kinetic_energy": "O 97%", "motion": "stretches Sb–O"}, {"frequency_cm-1": 456, "symmetry": "B1u (∥ c)", "relative_intensity": 67, "raman_active": false, "kinetic_energy": "O 87%", "motion": "stretches Sn–O"}, {"frequency_cm-1": 479, "symmetry": "B3g", "relative_intensity": null, "raman_active": true, "kinetic_energy": "O 98%", "motion": "stretches Sn–O"}, {"frequency_cm-1": 492, "symmetry": "Ag", "relative_intensity": null, "raman_active": true, "kinetic_energy": "O 98%", "motion": "stretches Sb–O"}, {"frequency_cm-1": 513, "symmetry": "B2u (∥ b)", "relative_intensity": 54, "raman_active": false, "kinetic_energy": "O 97%", "motion": "stretches Sb–O and Sn–O"}, {"frequency_cm-1": 522, "symmetry": "B1u (∥ c)", "relative_intensity": 3, "raman_active": false, "kinetic_energy": "O 98%", "motion": "stretches Sn–O"}, {"frequency_cm-1": 561, "symmetry": "Ag", "relative_intensity": null, "raman_active": true, "kinetic_energy": "O 100%", "motion": "stretches Sb–O and Sn–O"}, {"frequency_cm-1": 578, "symmetry": "B2g", "relative_intensity": null, "raman_active": true, "kinetic_energy": "O 98%", "motion": "stretches Sn–O and Sb–O"}, {"frequency_cm-1": 610, "symmetry": "B3u (∥ a)", "relative_intensity": 84, "raman_active": false, "kinetic_energy": "O 91%", "motion": "stretches Sb–O and Sn–O"}, {"frequency_cm-1": 647, "symmetry": "Ag", "relative_intensity": null, "raman_active": true, "kinetic_energy": "O 99%", "motion": "stretches Sb–O and Sn–O"}, {"frequency_cm-1": 668, "symmetry": "B1u (∥ c)", "relative_intensity": 14, "raman_active": false, "kinetic_energy": "O 94%", "motion": "stretches Sb–O and Sn–O"}, {"frequency_cm-1": 710, "symmetry": "Ag", "relative_intensity": null, "raman_active": true, "kinetic_energy": "O 100%", "motion": "stretches Sn–O and Sb–O"}]}, "ground_state": {"method": "r²SCAN", "program": "dft", "energy_above_hull_meV_per_atom": 118, "magnetic_order": "none"}, "notes_on_the_results": {"notes": ["The second strongest line, at 610 cm⁻¹, is 84% as strong as the strongest, so a small error could make them change places.", "The Born charges, as means over directions and each element's atoms, are 4.52 for Sn, 5.03 for Sb and −2.39 for O. A line's dipole needn't follow from the mean Born charges, since their principal values run from 3.07 to 6.47 for Sb and from −4.45 to −1.14 for O.", "The remaining notes are on the crystal's structure and ground state.", "At its size, the gap in r²SCAN is typically 20 to 40% too narrow, by our tests, and can be under half the real one."]}, "run_times": {"this_property": ["r²SCAN DFPT Γ-point phonons, permittivity and Born charges with their ground state (12 atoms, 150 k-points, 800-point k-mesh for the density and further k-points of its own for the field's response): 2.1 min on 16 vCPUs (Intel Xeon)."]}}